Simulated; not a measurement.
{"formula": "KGaBr4", "space_group": "R3c", "property": "electric field gradients and quadrupole couplings", "method": {"name": "r²SCAN+rVV10", "program": "dft", "known_error": "In our tests on 74 crystals, 83 quadrupole couplings of various elements lay typically 10% from the measured ones, and within 25% four times in five, though small ones can be far off."}, "notes": ["The gradients are for atoms at rest. Vzz is the tensor's principal value of largest size. A coupling is the size of eQVzz/h, for the isotope's tabulated quadrupole moment Q (Stone, IAEA, INDC(NDS)-0833, 2021). A site's number counts its element's sites in the structure's order.", "The remaining notes are on the crystal's structure and ground state.", "The gap of a halide in r²SCAN+rVV10 is typically 25 to 35% too narrow, by our tests."], "caution": "Some of these results are doubtful; see the notes after them.", "structure": {"cell": {"a": 21.705, "c": 8.762}, "sites": [["K", "18b", 0.0077, 0.2116, 0], ["Ga", "18b", 0.0114, 0.2015, 0.517], ["Br", "18b", 0.0352, 0.12, 0.3968], ["Br", "18b", 0.0485, 0.4905, 0.3282], ["Br", "18b", 0.0662, 0.3884, 1.0015], ["Br", "18b", 0.1933, 0.4414, 0.3487]], "relaxed_in": "r²SCAN+rVV10", "starting_structure": "a calculated one from the Materials Project"}, "values": {"sites": {"K": {"Vzz_1e21_V_per_m2": -0.95, "asymmetry": 0.69, "isotope": "39K", "quadrupole_coupling_size_MHz": 1.38, "highest_NQR_line_MHz": 0.746}, "Ga": {"Vzz_1e21_V_per_m2": -1.23, "asymmetry": 0.93, "isotope": "69Ga", "quadrupole_coupling_size_MHz": 5.08, "highest_NQR_line_MHz": 2.88}, "Br1": {"Vzz_1e21_V_per_m2": 39.6, "asymmetry": 0.11, "Vzz_axis": "towards a neighbouring Ga", "isotope": "79Br", "quadrupole_coupling_size_MHz": 296, "highest_NQR_line_MHz": 148}, "Br2": {"Vzz_1e21_V_per_m2": 35.5, "asymmetry": 0.14, "Vzz_axis": "towards a neighbouring Ga", "isotope": "79Br", "quadrupole_coupling_size_MHz": 265, "highest_NQR_line_MHz": 133}, "Br3": {"Vzz_1e21_V_per_m2": 37.2, "asymmetry": 0.1, "Vzz_axis": "towards a neighbouring Ga", "isotope": "79Br", "quadrupole_coupling_size_MHz": 278, "highest_NQR_line_MHz": 139}, "Br4": {"Vzz_1e21_V_per_m2": 36.8, "asymmetry": 0.23, "Vzz_axis": "towards a neighbouring Ga", "isotope": "79Br", "quadrupole_coupling_size_MHz": 274, "highest_NQR_line_MHz": 138}}}, "ground_state": {"method": "r²SCAN+rVV10", "program": "dft", "energy_above_hull_meV_per_atom": 0, "magnetic_order": "none"}, "notes_on_the_results": {"notes": ["By Löwdin's projections, Br1's p orbital along the axis of Vzz holds 1.55 electrons, and the two across it 1.91 each on average; Br3's p orbital along the axis of Vzz holds 1.58 electrons, and the two across it 1.92 each on average; Br4's p orbital along the axis of Vzz holds 1.57 electrons, and the two across it 1.92 each on average. These counts move charge from anions to cations, so they compare only between sites with like neighbours, and to about 0.03 electron. In our tests such counts followed large changes of a gradient, but not always those of about 10%.", "Where the asymmetry is near 1, Vzz's sign and axis say little."]}, "run_times": {"this_property": ["r²SCAN+rVV10 single point with electric field gradients (36 atoms, 45 k-points): 38 s on 16 vCPUs (AMD EPYC).", "r²SCAN+rVV10 single point (36 atoms, 45 k-points): 57 s on 16 vCPUs (AMD EPYC).", "Together these used 25 vCPU-minutes."]}}